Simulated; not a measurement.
{"formula": "CuIrAsO6", "space_group": "P-31c", "property": "phonon spectrum", "method": {"name": "harmonic phonons by finite displacements in r²SCAN", "program": "Our DFT code for the forces and phonopy 4.13 for the interpolation, with our own scripts for the force constants and sums", "known_error": "In our tests of r²SCAN, 11 of 136 crystals with a measured structure had an imaginary mode, and in 7 crystals whose lowest mode was at 20i to 73i cm⁻¹, VASP's lay within 9 cm⁻¹ of it."}, "notes": ["The force constants are from frozen waves at 4 distinct wavevectors, on a superlattice that is at least 9 Å across.", "The electrons are smeared by 0.15 eV, which weakens any anomaly that comes from the Fermi surface.", "The zone's boundary is listed only where a wave doubles the cell.", "The k-points can move a metal's low modes far: in our tests a denser mesh raised one by half in one metal, and made a large imaginary one real in another.", "The spectrum is that of this magnetic state, and weak moments that the real metal lacks could hide an instability.", "The dispersion's lines are in the reciprocal axes of the conventional cell, and run from Γ up to the wave that doubles the primitive cell. A point with * is interpolated, which is least sure for the lowest branches, and can make a real mode imaginary. On a superlattice under 10 Å across, a low mode with * can be off by half or more, as one was in our test of HfVGe.", "A negative frequency is an imaginary one.", "The values leave out spin–orbit coupling.", "The remaining notes are on the crystal's structure and ground state.", "r²SCAN binds monovalent Cu in oxides too weakly against divalent Cu and the metal, by about 0.1 eV for each Cu atom in our test against measurement. So it makes Cu₂O unstable against CuO and Cu, though the real one is stable.", "Without a U, r²SCAN can turn an insulating oxide or halide with moments into a metal.", "The magnetic orders were compared without spin–orbit coupling, which is strong on Ir, and can change which is lowest.", "r²SCAN can give a metal moments that are too large, or that the real one lacks, and can choose the wrong order."], "caution": "Some of these results are doubtful; see the notes after them.", "structure": {"cell": {"a": 4.966, "c": 8.647}, "sites": [["Cu", "2b", 0, 0, 0], ["Ir", "2c", "1/3", "2/3", 0.25], ["As", "2d", "2/3", "1/3", 0.25], ["O", "12i", 0.0164, 0.3613, 0.6328]], "relaxed_in": "r²SCAN", "starting_structure": "a calculated one from the Alexandria database"}, "values": {"has_imaginary_modes": true, "most_imaginary_frequency_cm-1": -60, "most_imaginary_at": "Γ", "highest_frequency_cm-1": 683, "optical_frequencies_at_gamma_cm-1": [-60, -60, 116, 133, 151, 160, 160, 180, 182, 186, 186, 249, 249, 286, 286, 297, 322, 323, 323, 329, 329, 343, 343, 351, 351, 388, 424, 446, 446, 476, 476, 488, 488, 507, 510, 533, 533, 581, 581, 610, 610, 614, 616, 622, 622, 622, 647, 654, 665, 668, 668], "frequencies_at_zone_boundary_cm-1": {"A": [-16, -16, -16, -16, 83, 83, 138, 138, 172, 172, 172, 172, 183, 183, 261, 261, 261, 261, 306, 306, 325, 325, 325, 325, 353, 353, 353, 353, 408, 408, 477, 477, 477, 477, 499, 499, 499, 499, 508, 508, 583, 583, 583, 583, 612, 612, 636, 636, 655, 655, 655, 655, 660, 660], "M": [59, 101, 103, 107, 127, 130, 134, 149, 152, 153, 165, 183, 194, 202, 238, 240, 247, 247, 274, 283, 294, 300, 305, 323, 324, 356, 363, 377, 410, 428, 470, 478, 488, 491, 499, 513, 516, 543, 544, 545, 558, 563, 580, 591, 600, 603, 619, 624, 629, 647, 654, 667, 670, 677], "L": [89, 89, 104, 104, 126, 126, 144, 144, 157, 157, 166, 166, 194, 194, 241, 241, 262, 262, 265, 265, 296, 296, 316, 316, 349, 349, 360, 360, 418, 418, 482, 482, 489, 489, 499, 499, 528, 528, 543, 543, 562, 562, 585, 585, 605, 605, 620, 620, 640, 640, 657, 657, 677, 677]}, "dispersion_cm-1": {"(ζ, 0, 0)": {"ζ = 0": [-60, -60, 0, 0, 0, 116, 133, 151, 160, 160, 180, 182, 186, 186, 249, 249, 286, 286, 297, 322, 323, 323, 329, 329, 343, 343, 351, 351, 388, 424, 446, 446, 476, 476, 488, 488, 507, 510, 533, 533, 581, 581, 610, 610, 614, 616, 622, 622, 622, 647, 654, 665, 668, 668], "ζ = 1/4*": [20, 61, 72, 107, 111, 118, 132, 153, 154, 162, 166, 170, 172, 188, 247, 250, 266, 269, 277, 299, 300, 313, 319, 330, 346, 349, 362, 363, 411, 417, 466, 475, 479, 484, 489, 513, 513, 516, 523, 526, 567, 568, 589, 589, 606, 617, 619, 634, 639, 651, 653, 656, 670, 680], "ζ = 1/2": [59, 101, 103, 107, 127, 130, 134, 149, 152, 153, 165, 183, 194, 202, 238, 240, 247, 247, 274, 283, 294, 300, 305, 323, 324, 356, 363, 377, 410, 428, 470, 478, 488, 491, 499, 513, 516, 543, 544, 545, 558, 563, 580, 591, 600, 603, 619, 624, 629, 647, 654, 667, 670, 677]}, "(ζ, ζ, 0)": {"ζ = 0": [-60, -60, 0, 0, 0, 116, 133, 151, 160, 160, 180, 182, 186, 186, 249, 249, 286, 286, 297, 322, 323, 323, 329, 329, 343, 343, 351, 351, 388, 424, 446, 446, 476, 476, 488, 488, 507, 510, 533, 533, 581, 581, 610, 610, 614, 616, 622, 622, 622, 647, 654, 665, 668, 668], "ζ = 1/3*": [105, 105, 112, 119, 138, 138, 139, 141, 141, 143, 180, 180, 200, 200, 219, 219, 241, 268, 278, 278, 305, 305, 308, 311, 335, 335, 367, 367, 409, 425, 482, 482, 487, 487, 509, 509, 517, 527, 547, 547, 573, 573, 579, 579, 593, 597, 620, 620, 643, 643, 666, 666, 667, 672], "ζ = 1/2": [59, 101, 103, 107, 127, 130, 134, 149, 152, 153, 165, 183, 194, 202, 238, 240, 247, 247, 274, 283, 294, 300, 305, 323, 324, 356, 363, 377, 410, 428, 470, 478, 488, 491, 499, 513, 516, 543, 544, 545, 558, 563, 580, 591, 600, 603, 619, 624, 629, 647, 654, 667, 670, 677]}, "(0, 0, ζ)": {"ζ = 0": [-60, -60, 0, 0, 0, 116, 133, 151, 160, 160, 180, 182, 186, 186, 249, 249, 286, 286, 297, 322, 323, 323, 329, 329, 343, 343, 351, 351, 388, 424, 446, 446, 476, 476, 488, 488, 507, 510, 533, 533, 581, 581, 610, 610, 614, 616, 622, 622, 622, 647, 654, 665, 668, 668], "ζ = 1/4*": [-46, -46, 12, 12, 45, 108, 134, 145, 163, 163, 182, 182, 182, 182, 251, 251, 277, 277, 299, 316, 323, 323, 328, 328, 347, 347, 353, 353, 395, 419, 458, 458, 477, 477, 487, 487, 507, 509, 524, 524, 581, 581, 594, 594, 613, 613, 628, 639, 639, 643, 656, 663, 665, 665], "ζ = 1/2": [-16, -16, -16, -16, 83, 83, 138, 138, 172, 172, 172, 172, 183, 183, 261, 261, 261, 261, 306, 306, 325, 325, 325, 325, 353, 353, 353, 353, 408, 408, 477, 477, 477, 477, 499, 499, 499, 499, 508, 508, 583, 583, 583, 583, 612, 612, 636, 636, 655, 655, 655, 655, 660, 660]}}, "density_of_states": {"bin_width_cm-1": 40, "percent_of_modes": [1, 2, 5, 10, 8, 1, 8, 8, 7, 2, 4, 3, 10, 6, 7, 9, 9, 0], "percent_imaginary": 0.2}, "mean_frequency_cm-1": null, "zero_point_energy_meV_per_atom": null, "vibrational_entropy_J_per_K_mol_atoms": null, "isochoric_heat_capacity_J_per_K_mol_atoms": null}, "ground_state": {"method": "r²SCAN", "program": "our DFT code", "energy_above_hull_meV_per_atom": 84, "magnetic_order": "ferromagnetic"}, "notes_on_the_results": {"notes": ["The imaginary modes weren't calculated again with more k-points, although too few can make one where the bands are steep.", "There are imaginary modes at 2 of the 4 wavevectors that were calculated. The lowest calculated mode is 60i cm⁻¹ at Γ. It has 47% of its kinetic energy on Ir, 33% on O and 20% on As, and moves the atoms mostly perpendicular to c. O moves furthest. So in r²SCAN the crystal would distort at 0 K, but that functional can invent such a mode in a magnetic metal. In our test it gave a stable ferromagnet (hcp Co) a mode of about 250i cm⁻¹ in two codes, where PBEsol has a real one at 266 cm⁻¹.", "The sums over the modes don't count as values, since they need every mode to be real. With every imaginary mode, which is 0.2% of all, taken as a real one of the same size, the sums over the zone give a mean frequency of 383 cm⁻¹, a zero-point energy of 71.3 meV per atom, and at 298 K an entropy of 17.8 and a heat capacity of 18.4 J/(K·mol of atoms). The lowest gap in the spectrum runs from 204 to 218 cm⁻¹.", "It's calculated as a metal, without LO–TO splitting, so if the real crystal has a gap, the top of each band of modes may be too low.", "The forces are those of its calculated ferromagnetic order at 0 K.", "The remaining notes are on the crystal's structure and ground state.", "The Cu and Ir ions lie on a symmetry axis and, by a rough count from the net moment, may have their d level partly filled, and no run started from a Jahn–Teller distortion that alternates from ion to ion. So r²SCAN could have missed a gap that needs such a distortion, or an order of the orbitals or charges.", "Spin–orbit coupling takes the ground state's density of states at the Fermi level from 0.30 to 0.41 per eV per atom."]}, "run_times": {"this_property": ["Our DFT code, r²SCAN single point, 48 runs (spin-polarised): from 16 s (18 atoms, 384 k-points) to 3.3 min (36 atoms, 192 k-points) on 16 vCPUs, summing to 1.7 h.", "phonopy, phonon spectrum and thermal properties from given force constants (18 atoms): 2 s on 4 vCPUs (AMD EPYC).", "phonopy, phonon density of states from given force constants (18 atoms): 2 s on 4 vCPUs (AMD EPYC).", "phonopy, phonon dispersion from given force constants (18 atoms): 2 s on 4 vCPUs (AMD EPYC).", "Together these used 27 vCPU-hours."]}}